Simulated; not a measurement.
{"formula": "Pb4(BO3)2(SO4)", "space_group": "P2_1/c", "property": "relaxed structure and ground state", "method": {"name": "optB88-vdW", "program": "VASP 6.6.1", "in_general": "The crystal is relaxed with density functional theory in VASP, a plane-wave PAW code, using optB88-vdW, a nonlocal van der Waals functional, with spin. DFT starts from a learned potential's guess (PET-MAD or PET-OMat) where that lies near the starting structure, and from the starting structure too where the guess goes far. A few collinear magnetic orders are tried wherever a moment survives, and the relaxation keeps the starting symmetry unless such an order lowers it. All this is at 0 K, for perfectly ordered crystals, without zero-point energy, spin–orbit coupling or a Hubbard U. VASP gives the energies, forces and stresses, and our own optimiser moves the atoms and the cell, with the stress corrected for the finite cutoff.", "caveats": ["Spin–orbit coupling, which is left out, may narrow this gap. In our tests on 186 insulators with lead, pooled over methods from PBE and r²SCAN to hybrids and G₀W₀, it took 0.3 eV off the gap in the median, and up to 1.4."]}, "structure": {"cell": {"a": 6.946, "b": 16.024, "c": 9.661, "beta": 110.36}, "sites": [["Pb", "4e", -0.0035, 0.18, 0.424], ["Pb", "4e", 0.1406, 0.0617, 0.7972], ["Pb", "4e", 0.3514, 0.0721, 0.2015], ["Pb", "4e", 0.449, 0.6717, 0.9062], ["B", "4e", 0.2029, 0.2455, 0.2283], ["B", "4e", 0.2629, 0.5028, 0.9988], ["S", "4e", 0.2818, 0.6313, 0.5084], ["O", "4e", 0.0529, 0.2009, 0.7406], ["O", "4e", 0.0802, 0.5962, 0.5014], ["O", "4e", 0.1816, 0.5066, 0.8451], ["O", "4e", 0.2322, 0.067, 0.5741], ["O", "4e", 0.2597, 0.2442, 0.1054], ["O", "4e", 0.2829, 0.1843, 0.3367], ["O", "4e", 0.2986, 0.7223, 0.5511], ["O", "4e", 0.3073, 0.6223, 0.3613], ["O", "4e", 0.3768, 0.5701, 0.0736], ["O", "4e", 0.4512, 0.5864, 0.6262]], "relaxed_in": "optB88-vdW", "starting_structure": "a measured one from the Crystallography Open Database", "before_relaxation": {"space_group": "P2_1/c", "cell": {"a": 6.936, "b": 15.878, "c": 9.605, "beta": 110.77}, "sites": [["Pb", "4e", 0.0065, 0.1779, 0.4249], ["Pb", "4e", 0.1447, 0.0603, 0.7964], ["Pb", "4e", 0.3497, 0.0714, 0.2047], ["Pb", "4e", 0.4379, 0.6756, 0.9053], ["B", "4e", 0.2041, 0.2479, 0.2257], ["B", "4e", 0.263, 0.5039, 0.9989], ["S", "4e", 0.2847, 0.6338, 0.512], ["O", "4e", 0.0576, 0.1973, 0.7388], ["O", "4e", 0.0853, 0.5986, 0.4966], ["O", "4e", 0.1791, 0.5066, 0.8438], ["O", "4e", 0.2309, 0.0648, 0.5754], ["O", "4e", 0.2607, 0.2471, 0.1042], ["O", "4e", 0.2796, 0.1848, 0.3329], ["O", "4e", 0.2956, 0.7232, 0.5596], ["O", "4e", 0.3177, 0.631, 0.369], ["O", "4e", 0.3844, 0.5701, 0.0724], ["O", "4e", 0.4489, 0.589, 0.6284]]}}, "values": {"volume_Å3_per_atom": 14.82, "density_g_per_cm3": 6.87, "formation_energy_eV_per_atom": -1.817, "band_gap_eV": 2.98, "least_direct_gap_eV": 3.15, "magnetic_order": "none"}, "measured": ["Measured at 294 K: a = 6.936 Å, b = 15.878 Å, c = 9.605 Å and β = 110.77° (Ruan et al., Journal of Solid State Chemistry, 2018; COD 1561146). The relaxed volume is 1.9% larger. In the measured cell, the relaxed fractional coordinates put every atom within 0.17 Å of its measured place."], "notes_on_the_results": {"notes": ["Relaxed Pb₄(BO₃)₂(SO₄): space group P2_1/c, 68 atoms in the primitive cell, 14.82 Å³ per atom, 6.87 g/cm³", "Neighbours: Pb1 has 7 O at 2.38 to 2.98 Å [1 more O at 3.14 Å]. Pb2 and Pb4 have 5 O at 2.33 to 2.92 Å [more O from 3.04 Å]. Pb3 has 7 O (3 at 2.33 to 2.46 and 4 at 2.76 to 2.98 Å) [1 more O at 3.47 Å]. B1 and B2 have 3 O at 1.38 to 1.40 Å. S has 4 O (1 at 1.49, 1 at 1.50 and 2 at 1.51 Å). O1 has 1 B at 1.39 Å and 3 Pb (1 at 2.33, 1 at 2.72 and 1 at 2.96 Å). O2, O8 and O10 have 1 S at 1.49 to 1.51 Å and 2 Pb at 2.70 to 2.98 Å. O3 and O9 have 1 B at 1.38 to 1.39 Å and 2 Pb at 2.33 to 2.47 Å. O4 and O6 have 1 B at 1.39 to 1.40 Å and 3 Pb at 2.37 to 2.73 Å. O5 has 1 B at 1.38 Å and 3 Pb (1 at 2.38, 1 at 2.47 and 1 at 2.91 Å). O7 has 1 S at 1.51 Å and 2 Pb at 2.64 and 2.66 Å. The shortest Pb–B distance is 2.94 Å and Pb–Pb 3.63 Å.", "DFT ends in this structure both from the starting structure and from a learned potential's guess.", "Formation energy: −1.817 eV per atom, from fcc Pb (space group Fm-3m), α-rhombohedral B (space group R-3m), orthorhombic S₈ (space group Fddd) and O₂ molecules.", "Magnetism: no moments survive from a start with parallel spins.", "Band gap (optB88-vdW): 2.98 eV, indirect, from the zone-boundary point k = (0, 0.5, 0.5) to Γ. The least direct gap is 3.15 eV, at Γ. Spin–orbit coupling, which is left out, may narrow this gap. In our tests on 186 insulators with lead, pooled over methods from PBE and r²SCAN to hybrids and G₀W₀, it took 0.3 eV off the gap in the median, and up to 1.4. Here k is in the reciprocal axes of the conventional cell."]}, "run_times": {"this_calculation": ["The learned potential PET-MAD, first guess at the structure, which DFT may not use (68 atoms): 17 s on 4 vCPUs (Intel Xeon).", "VASP, optB88-vdW single point, 2 runs (68 atoms, 6 k-points, spin-polarised, light settings): 11 to 14 min each on 32 vCPUs.", "The learned potential PET-OMat, finite-difference Hessian to precondition DFT's relaxation, 3 runs (68 atoms): 22 to 28 s each on 4 vCPUs (Intel Xeon), summing to 77 s.", "VASP, optB88-vdW relaxation, 3 runs (68 atoms): from 40 min (6 k-points, 5 steps) to 50 min (24 k-points, 3 steps) on 32 vCPUs, summing to 2.2 h.", "VASP, optB88-vdW single point with band energies (68 atoms, 12 k-points, bands at 74 k-points): 70 min on 32 vCPUs (Intel Xeon).", "Together these used 122 vCPU-hours."]}}